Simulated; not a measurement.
{"material": "Ru(0001) on Mo-ended Mo₃Si(001) (A15 structure)", "family": "metal films on ceramics with which they would react", "design": {"metal": "Ru(0001)", "substrate": "Mo3Si(001):Mo"}, "interface": "Ru(0001) on Mo-ended Mo₃Si(001) (A15 structure)", "metal_structure": "hcp", "model": "A clean film on a clean face, at 0 K. It is strained to a common cell with at least six of its atoms to a layer, and never to a smaller one or a multiple of that, even where the two lattices match, so it usually meets the face at many different sites. The work of adhesion is the work to part them, or twice the metal's surface energy if that is less. The contact angle follows from it by the Young–Dupré equation.", "method": "r²SCAN+rVV10 with PAW at 450 eV, in the DFT code. The learned potential PET-MAD searched for the face's reconstruction and the film's placing, and DFT relaxed the lowest that it found, with the ceramic's lower half held and the film's outer layers rigid. There is no dipole correction. Each material's crystal and surface energy, and an insulator's band edges, were calculated once beforehand, and aren't among this design's timed runs.", "check_against_measurements": {"summary": "This method failed its check. On 45 pairs that would react, changes in the work of adhesion were 1.3 J/m² from those of liquid drops, mostly read at second hand, where 0.45 was allowed and predicting none gives 0.94. Under half of the large changes had the right sign. The drops' works were divided by 0.78, for temperature. A real drop lies on the products of its reaction, while this film lies on the unreacted crystal. The angle was not scored, and the height and any barrier are unchecked.", "properties": {}}, "warnings": ["This face's ending names its highest atoms, or an ionic crystal's highest cation, which needn't make up its whole outer plane."], "work_of_adhesion_J_per_m2": 4.27, "work_to_part_J_per_m2": 4.27, "work_to_part_before_sides_relax_J_per_m2": 5.31, "work_to_part_by_PET_MAD_J_per_m2": 3.66, "given_back_as_sides_relax_J_per_m2": {"film": 0.86, "ceramic": 0.18}, "contact_angle_degrees": 71, "metal_surface_energy_J_per_m2": 3.24, "ceramic_surface_energy_mean_of_both_faces_J_per_m2": 3.13, "first_layer_above_highest_ceramic_atom_angstrom": 1.7, "first_layer_to_nearest_ceramic_atom": {"Ru–Mo": {"least_angstrom": 2.23, "mean_angstrom": 2.61, "film_atoms": 15, "film_atoms_near_the_least": 7, "near_means_within_angstrom": 0.35}, "Ru–Si": {"least_angstrom": 2.43, "mean_angstrom": 3.32, "film_atoms": 15, "film_atoms_near_the_least": 2, "near_means_within_angstrom": 0.35}}, "in_the_top_angstrom_of_a_cell_of_the_bare_face": "1 Mo and 1 Si", "area_angstrom2": 95.0, "film_principal_strains": [0.0228, -0.0158], "angle_as_laid_between_film_shortest_in_plane_bond_and_face_shortest_repeat_degrees": 14.0, "k_mesh": [3, 3, 1], "crystals": ["Mo₃Si is indexed in Pm-3n, with a = 4.874 Å, as DFT relaxed it. It started from the Crystallography Open Database's entry 1539541, which PET-MAD relaxed first."], "structure_relaxed_by_PET_MAD": {"cell_angstrom": [[9.748, 0.0, 0.0], [0.0, 9.748, 0.0], [0.0, 0.0, 27.57]], "elements": ["Mo", "Mo", "Mo", "Mo", "Mo", "Mo", "Mo", "Mo", "Si", "Si", "Si", "Si", "Mo", "Mo", "Mo", "Mo", "Mo", "Mo", "Mo", "Mo", "Mo", "Mo", "Mo", "Mo", "Si", "Si", "Si", "Si", "Mo", "Mo", "Mo", "Mo", "Mo", "Mo", "Mo", "Mo", "Mo", "Mo", "Mo", "Mo", "Si", "Si", "Si", "Si", "Mo", "Mo", "Mo", "Mo", "Mo", "Mo", "Mo", "Mo", "Mo", "Mo", "Mo", "Mo", "Si", "Si", "Si", "Si", "Mo", "Mo", "Mo", "Mo", "Ru", "Ru", "Ru", "Ru", "Ru", "Ru", "Ru", "Ru", "Ru", "Ru", "Ru", "Ru", "Ru", "Ru", "Ru", "Ru", "Ru", "Ru", "Ru", "Ru", "Ru", "Ru", "Ru", "Ru", "Ru", "Ru", "Ru", "Ru", "Ru", "Ru", "Ru", "Ru", "Ru", "Ru", "Ru", "Ru", "Ru", "Ru", "Ru", "Ru", "Ru", "Ru", "Ru", "Ru", "Ru", "Ru", "Ru", "Ru", "Ru", "Ru", "Ru", "Ru", "Ru", "Ru", "Ru", "Ru", "Ru", "Ru", "Ru", "Ru"], "positions_angstrom": [[1.236, 9.747, 5.65], [1.236, 4.873, 5.65], [6.11, 9.747, 5.65], [6.11, 4.873, 5.65], [3.637, 0.001, 5.65], [3.637, 4.875, 5.65], [8.511, 0.001, 5.65], [8.511, 4.875, 5.65], [2.436, 2.437, 5.5], [2.436, 7.311, 5.5], [7.31, 2.437, 5.5], [7.31, 7.311, 5.5], [9.748, 2.437, 6.526], [9.748, 7.311, 6.526], [4.874, 2.437, 6.526], [4.874, 7.311, 6.526], [2.437, 3.648, 7.917], [2.437, 8.522, 7.917], [7.311, 3.648, 7.917], [7.311, 8.522, 7.917], [2.437, 1.226, 7.917], [2.437, 6.1, 7.917], [7.311, 1.226, 7.917], [7.311, 6.1, 7.917], [9.748, 9.748, 7.918], [9.748, 4.874, 7.918], [4.874, 9.748, 7.918], [4.874, 4.874, 7.918], [0.0, 2.437, 9.074], [0.0, 7.311, 9.074], [4.874, 2.437, 9.074], [4.874, 7.311, 9.074], [1.211, 0.01, 10.349], [1.228, 4.877, 10.348], [6.086, -0.002, 10.362], [6.101, 4.864, 10.352], [3.644, 0.009, 10.358], [3.657, 4.876, 10.357], [8.514, -0.006, 10.352], [8.534, 4.864, 10.353], [2.443, 2.45, 10.406], [2.433, 7.323, 10.381], [7.31, 2.428, 10.406], [7.312, 7.307, 10.385], [9.752, 2.433, 11.507], [9.743, 7.308, 11.523], [4.878, 2.439, 11.529], [4.873, 7.312, 11.506], [2.463, 3.701, 12.925], [2.411, 8.576, 12.831], [7.342, 3.641, 12.86], [7.284, 8.503, 12.852], [2.424, 1.235, 12.864], [2.446, 6.119, 12.821], [7.296, 1.171, 12.925], [7.33, 6.046, 12.826], [9.7, -0.013, 12.802], [9.799, 4.872, 12.817], [4.844, 0.021, 12.841], [4.906, 4.88, 12.817], [0.014, 2.402, 13.856], [-0.007, 7.314, 13.88], [4.912, 2.479, 13.929], [4.827, 7.318, 13.887], [15.017, 8.706, 15.785], [7.878, 9.316, 15.545], [5.953, 11.058, 15.739], [10.538, 9.798, 15.167], [8.298, 11.937, 15.739], [6.489, 13.864, 15.585], [13.015, 10.566, 15.596], [11.114, 12.526, 15.776], [8.993, 14.566, 15.156], [7.144, 16.446, 15.543], [13.473, 13.26, 15.739], [11.67, 15.083, 15.543], [9.762, 7.335, 16.123], [14.29, 15.63, 15.784], [12.366, 7.901, 15.553], [6.766, 8.17, 17.757], [9.261, 8.956, 17.868], [7.367, 10.738, 17.864], [11.87, 9.448, 17.699], [9.938, 11.406, 17.769], [7.973, 13.419, 17.764], [14.455, 10.144, 17.841], [12.577, 12.002, 17.813], [10.545, 14.061, 17.768], [8.571, 15.892, 17.864], [15.151, 12.725, 17.75], [13.131, 14.668, 17.861], [11.374, 16.565, 17.866], [6.071, 15.318, 17.778], [13.851, 7.526, 17.772], [14.94, 8.611, 19.943], [7.791, 9.261, 19.943], [5.842, 11.211, 19.943], [10.391, 9.911, 19.943], [8.441, 11.861, 19.943], [6.491, 13.81, 19.943], [12.99, 10.561, 19.943], [11.04, 12.51, 19.943], [9.091, 14.46, 19.943], [7.141, 16.41, 19.943], [13.64, 13.16, 19.943], [11.69, 15.11, 19.943], [9.741, 7.311, 19.943], [14.29, 15.76, 19.943], [12.34, 7.961, 19.943], [6.708, 8.178, 22.07], [9.308, 8.828, 22.07], [7.358, 10.778, 22.07], [11.907, 9.478, 22.07], [9.957, 11.427, 22.07], [8.008, 13.377, 22.07], [14.506, 10.128, 22.07], [12.557, 12.077, 22.07], [10.607, 14.027, 22.07], [8.658, 15.976, 22.07], [15.156, 12.727, 22.07], [13.207, 14.677, 22.07], [11.257, 16.626, 22.07], [6.058, 15.327, 22.07], [13.857, 7.528, 22.07]]}, "structure_relaxed_by_DFT": {"cell_angstrom": [[9.748, 0.0, 0.0], [0.0, 9.748, 0.0], [0.0, 0.0, 27.57]], "elements": ["Mo", "Mo", "Mo", "Mo", "Mo", "Mo", "Mo", "Mo", "Si", "Si", "Si", "Si", "Mo", "Mo", "Mo", "Mo", "Mo", "Mo", "Mo", "Mo", "Mo", "Mo", "Mo", "Mo", "Si", "Si", "Si", "Si", "Mo", "Mo", "Mo", "Mo", "Mo", "Mo", "Mo", "Mo", "Mo", "Mo", "Mo", "Mo", "Si", "Si", "Si", "Si", "Mo", "Mo", "Mo", "Mo", "Mo", "Mo", "Mo", "Mo", "Mo", "Mo", "Mo", "Mo", "Si", "Si", "Si", "Si", "Mo", "Mo", "Mo", "Mo", "Ru", "Ru", "Ru", "Ru", "Ru", "Ru", "Ru", "Ru", "Ru", "Ru", "Ru", "Ru", "Ru", "Ru", "Ru", "Ru", "Ru", "Ru", "Ru", "Ru", "Ru", "Ru", "Ru", "Ru", "Ru", "Ru", "Ru", "Ru", "Ru", "Ru", "Ru", "Ru", "Ru", "Ru", "Ru", "Ru", "Ru", "Ru", "Ru", "Ru", "Ru", "Ru", "Ru", "Ru", "Ru", "Ru", "Ru", "Ru", "Ru", "Ru", "Ru", "Ru", "Ru", "Ru", "Ru", "Ru", "Ru", "Ru", "Ru", "Ru"], "positions_angstrom": [[1.236, 9.747, 5.65], [1.236, 4.873, 5.65], [6.11, 9.747, 5.65], [6.11, 4.873, 5.65], [3.637, 0.001, 5.65], [3.637, 4.875, 5.65], [8.511, 0.001, 5.65], [8.511, 4.875, 5.65], [2.436, 2.437, 5.5], [2.436, 7.311, 5.5], [7.31, 2.437, 5.5], [7.31, 7.311, 5.5], [9.748, 2.437, 6.526], [9.748, 7.311, 6.526], [4.874, 2.437, 6.526], [4.874, 7.311, 6.526], [2.437, 3.648, 7.917], [2.437, 8.522, 7.917], [7.311, 3.648, 7.917], [7.311, 8.522, 7.917], [2.437, 1.226, 7.917], [2.437, 6.1, 7.917], [7.311, 1.226, 7.917], [7.311, 6.1, 7.917], [9.748, 9.748, 7.918], [9.748, 4.874, 7.918], [4.874, 9.748, 7.918], [4.874, 4.874, 7.918], [0.0, 2.437, 9.074], [0.0, 7.311, 9.074], [4.874, 2.437, 9.074], [4.874, 7.311, 9.074], [1.21, 0.01, 10.366], [1.234, 4.874, 10.361], [6.08, -0.004, 10.376], [6.099, 4.863, 10.382], [3.653, 0.01, 10.383], [3.668, 4.873, 10.372], [8.513, -0.011, 10.355], [8.538, 4.861, 10.37], [2.44, 2.455, 10.397], [2.433, 7.329, 10.36], [7.309, 2.417, 10.381], [7.315, 7.289, 10.369], [9.75, 2.429, 11.482], [9.745, 7.303, 11.49], [4.876, 2.435, 11.499], [4.873, 7.314, 11.466], [2.473, 3.705, 12.977], [2.429, 8.574, 12.852], [7.332, 3.604, 12.827], [7.274, 8.481, 12.802], [2.427, 1.256, 12.842], [2.462, 6.134, 12.774], [7.277, 1.156, 12.921], [7.324, 6.034, 12.875], [9.679, -0.015, 12.797], [9.818, 4.848, 12.804], [4.836, 0.022, 12.936], [4.905, 4.874, 12.905], [0.0, 2.391, 13.82], [0.019, 7.301, 13.82], [4.912, 2.467, 13.87], [4.849, 7.317, 13.812], [15.004, 8.712, 15.713], [7.86, 9.32, 15.504], [5.957, 11.063, 15.69], [10.532, 9.799, 15.118], [8.276, 11.953, 15.674], [6.482, 13.894, 15.497], [13.022, 10.554, 15.535], [11.135, 12.538, 15.702], [8.992, 14.563, 15.089], [7.14, 16.472, 15.526], [13.475, 13.274, 15.677], [11.666, 15.098, 15.471], [9.751, 7.344, 16.05], [14.291, 15.646, 15.732], [12.352, 7.903, 15.534], [6.745, 8.189, 17.723], [9.267, 8.958, 17.801], [7.38, 10.761, 17.804], [11.882, 9.464, 17.658], [9.951, 11.43, 17.742], [7.982, 13.436, 17.696], [14.475, 10.153, 17.787], [12.579, 12.035, 17.745], [10.562, 14.062, 17.727], [8.581, 15.917, 17.807], [15.16, 12.744, 17.727], [13.139, 14.68, 17.801], [11.352, 16.587, 17.814], [6.07, 15.332, 17.733], [13.848, 7.545, 17.729], [14.939, 8.627, 19.857], [7.79, 9.277, 19.857], [5.841, 11.226, 19.857], [10.39, 9.927, 19.857], [8.44, 11.876, 19.857], [6.491, 13.826, 19.857], [12.989, 10.576, 19.857], [11.04, 12.526, 19.857], [9.09, 14.476, 19.857], [7.14, 16.425, 19.857], [13.639, 13.176, 19.857], [11.69, 15.126, 19.857], [9.74, 7.327, 19.857], [14.289, 15.776, 19.857], [12.34, 7.977, 19.857], [6.707, 8.194, 21.985], [9.307, 8.844, 21.985], [7.357, 10.793, 21.985], [11.906, 9.493, 21.985], [9.957, 11.443, 21.985], [8.007, 13.393, 21.985], [14.506, 10.143, 21.985], [12.556, 12.093, 21.985], [10.606, 14.043, 21.985], [8.657, 15.992, 21.985], [15.156, 12.743, 21.985], [13.206, 14.692, 21.985], [11.256, 16.642, 21.985], [6.057, 15.342, 21.985], [13.856, 7.544, 21.985]]}, "notes_on_the_results": {"warnings": ["By PET-MAD's energies of known phases, these two would react, by 0.07 eV an atom. This is their contact before any new phase has grown."]}, "run_times": ["search of a film's placings with PET-MAD (124 atoms): 88 s on 16 vCPUs (AMD EPYC).", "r²SCAN+rVV10 relaxation of a slab, 5 runs (60 to 124 atoms): 63 to 1,022 s each on 16 vCPUs (AMD EPYC, Intel Xeon)."]}